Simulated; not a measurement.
{"material": "Pnma Nb₂C(100) on Cmc2₁ WP₂(010)", "family": "joints between two conductors", "design": {"substrate": "WP2", "film": "Nb2C", "fit": 1}, "method": "One abrupt interface between two stoichiometric slabs in vacuum, at 0 K, with the film strained to the substrate. Indices are on the axes of each space group's standard setting. Each crystal was relaxed beforehand in r²SCAN+rVV10 in VASP. The learned potential PET-MAD ranked its faces and endings, and with D3 chose the arrangement, and but for magnetic metals and some other magnets set the film's thinning and inner displacements and each slab's far face, which DFT holds as they are. r²SCAN+rVV10 in our DFT code (PAW, 480 eV, dipole correction) relaxed up to 6 Å on each side of the interface, and the same atoms of each slab alone, for up to three pairs of endings. The values are those of the pair with the highest work of separation less the cost of its two cuts, which is the potential's less what the bare slabs gain in DFT.", "check_against_measurements": {"summary": "The works were compared with published values for 30 pairs. The 6 pairs of solid elements, whose values rest on estimated surface energies, were 0.27 J/m² off (root mean square), but the 24 of a metal on a carbide, nitride or boride, mostly measured as liquid drops and then raised by 28% (the median by which the solid metals' calculated surface energies exceed their liquids' measured surface tensions), were 1.3 J/m² too high on average, and their differences hardly beat predicting none (1.15 against 1.26 J/m²). The work functions of 41 faces, nearly all of elements, were 0.31 eV off, and 0.11 eV too low on average. Works between other compounds, and the distance, are unchecked. About a fifth of the library was added after this comparison: most of its magnets, ordered alloys and semimetals, every crystal of over 24 atoms, and those with Pr, Nd or a noble gas.", "properties": {"work of separation": {"bar": "missed, with an error in a change of 1.18 J/m², against a bar of 0.45 and 1.44 for predicting no change", "least_change_taken_as_resolved": "1.45 J/m²"}, "contact potential": {"bar": "missed, with an error in a change of 0.41 eV, against a bar of 0.30 and 0.82 for predicting no change", "least_change_taken_as_resolved": "0.45 eV"}}}, "warnings": ["Nothing tests whether the two crystals would react, or whether this interface could be grown. Other faces, endings or oxygen contents can give very different values."], "caution": "Some of these results are doubtful; see the notes after them.", "substrate": {"formula": "WP2", "space_group": "Cmc2_1", "lattice_lengths_A": [3.172, 11.144, 4.972], "face": "(010)", "cells_in_the_ending": 1, "outer_planes_before_relaxing": "P, WP at 1.3 Å", "bare_work_function_eV": 5.06}, "film": {"formula": "Nb2C", "space_group": "Pnma", "lattice_lengths_A": [10.951, 3.088, 4.964], "face": "(100)", "cells_in_the_ending": 1, "outer_planes_before_relaxing": "Nb, C at 0.9 Å, Nb at 1.7 Å, Nb at 2.7 Å", "note": "The lattice lengths are the unstrained crystal's, and the bare levels the strained film's.", "bare_work_function_eV": 3.38}, "fit": "1 cell of Nb₂C(100) on 1 of WP₂(010), with [010] along [100], in 15.8 Å² and 36 atoms; the film is strained by +2.7% and +0.2% in the plane and −1.2% along its normal", "values": {"work_of_separation_J_per_m2": 4.55, "shortest_distance_across_A": 2.44, "contact_potential_eV": -1.68}, "standard_errors": {"work_of_separation_J_per_m2": 0.16, "contact_potential_eV": 0.05, "shortest_distance_across_A": 0.06}, "definitions": {"work_of_separation_J_per_m2": "The energy to part the interface into two relaxed slabs, with the film still strained.", "shortest_distance_across_A": "The shortest distance between an atom of the substrate and one of the film.", "contact_potential_eV": "The film's work function less the substrate's, on the bare faces that join.", "standard_errors": "Rough allowances for tied endings, a field in a slab, charge in r²SCAN's bands or a semimetal's gap on the k-mesh. They aren't statistical, and leave out the method's own error."}, "search": ["the learned potential PET-MAD, with D3's dispersion, relaxed 32 placings of 2 pairs of endings, and has a work of separation of 4.40 J/m² for this one", "WP₂ ends, before relaxing and in one cell of its face, in P, WP at 1.3 Å", "Nb₂C ends, before relaxing and in one cell of its face, in Nb, C at 0.9 Å, Nb at 1.7 Å, Nb at 2.7 Å"], "other_endings": ["in the same DFT with Nb₂C ending in another arrangement of the same planes, which ranks 0.50 J/m² behind: contact potential −1.78 eV and work of separation 4.22 J/m² (its joined cell's furthest atom, of P, moved 0.36 Å)", "another pair of endings ties with the first, in this ranking or in the potential's alone, so its values could have come first"], "bonding": "shortest distance across 2.44 Å (Nb–P, the film's atom first); contacts within 1.17 times their covalent radii and 0.7 Å of both atoms' shortest: Nb–P 44.4 per nm² at 2.44–3.11 Å, Nb–W 12.7 per nm² at 2.95–2.96 Å", "structure": {"cell_A": [[3.172, 0.0, 0.0], [0.0, 4.972, 0.0], [0.0, 0.0, 44.8]], "symbols": "P W P P W P P W P P W P P W P P W P Nb C Nb Nb C Nb Nb C Nb Nb C Nb Nb C Nb Nb C Nb", "substrate_atoms": 18, "positions_from_the_learned_potential_A": [[1.59, 3.79, 6.78], [0.0, 2.5, 8.19], [1.59, 0.56, 8.15], [1.59, 3.08, 9.92], [0.0, 4.97, 10.08], [1.59, 1.46, 11.32], [3.17, 3.98, 12.41], [1.59, 2.48, 13.61], [3.17, 0.58, 13.88], [3.17, 3.07, 15.43], [1.59, 4.97, 15.69], [3.17, 1.49, 16.89], [1.58, 3.94, 17.97], [3.17, 2.47, 19.2], [1.58, 0.59, 19.4], [1.58, 3.11, 21.03], [3.17, 4.9, 21.17], [1.58, 0.56, 22.94], [1.58, 4.59, 38.02], [3.17, 0.86, 37.46], [1.58, 2.13, 36.6], [3.16, 4.56, 35.52], [1.58, 3.28, 34.7], [3.17, 2.04, 33.87], [1.58, 4.49, 32.88], [3.17, 3.25, 32.01], [1.58, 2.0, 31.15], [3.17, 4.49, 30.16], [1.58, 0.77, 29.3], [3.16, 2.01, 28.43], [1.58, 4.52, 27.45], [3.17, 0.81, 26.61], [1.58, 2.05, 25.76], [3.17, 4.64, 24.68], [1.58, 3.29, 24.07], [3.17, 2.42, 22.87]], "relaxed_positions_A": [[1.59, 3.79, 6.78], [0.0, 2.5, 8.19], [1.59, 0.56, 8.15], [1.59, 3.08, 9.92], [0.0, 4.97, 10.08], [1.59, 1.46, 11.32], [3.17, 3.98, 12.41], [1.59, 2.48, 13.61], [3.17, 0.58, 13.88], [3.17, 3.07, 15.43], [1.59, 4.97, 15.69], [3.17, 1.49, 16.89], [1.59, 3.95, 17.97], [3.17, 2.45, 19.22], [1.59, 0.58, 19.41], [1.59, 3.1, 21.0], [3.17, 4.89, 21.22], [1.59, 0.55, 22.99], [1.59, 4.49, 38.03], [3.18, 0.76, 37.47], [1.59, 2.03, 36.61], [3.17, 4.46, 35.53], [1.59, 3.17, 34.71], [3.18, 1.94, 33.88], [1.58, 4.39, 32.89], [3.17, 3.15, 32.02], [1.59, 1.9, 31.16], [3.18, 4.39, 30.17], [1.59, 0.67, 29.31], [3.17, 1.91, 28.44], [1.59, 4.46, 27.46], [3.17, 0.74, 26.61], [1.59, 1.98, 25.75], [3.17, 4.59, 24.68], [1.59, 3.22, 24.09], [3.17, 2.4, 22.82]], "largest_force_eV_per_A": 0.059}, "notes_on_the_results": {"known_limit": "The crystals have begun to react or mix, which the values include, where atoms have lost at least half of their shortest bonds to their own crystal and are bonded to the other: 1 P of WP₂ (from P to Nb)."}, "run_times": ["structure search with the learned potential PET-MAD and D3 (36 atoms): 97 s on 16 vCPUs (Intel Xeon).", "r²SCAN+rVV10 relaxation of a slab in our DFT code, 4 runs (18 to 36 atoms): 21 to 125 s each on 16 vCPUs (AMD EPYC, Intel Xeon).", "r²SCAN+rVV10 single point of a slab in our DFT code, 5 runs (18 to 36 atoms): 11 to 93 s each on 16 vCPUs (AMD EPYC, Intel Xeon).", "r²SCAN+rVV10 relaxation of a slab in our DFT code (18 atoms): 54 s on 16 vCPUs (AMD EPYC)."]}